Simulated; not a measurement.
{"formula": "MoO3", "space_group": "P6_3", "property": "Raman spectrum", "method": {"name": "harmonic modes at Γ, from force constants, Born charges and Raman tensors by perturbation theory in r²SCAN, with Placzek's formula for a powder's areas at 532 nm and 300 K, off resonance", "program": "The DFT code, with our own scripts for the modes, their symmetries and their areas", "known_error": "In our tests on 40 insulators, half of 110 measured Raman lines were met within 1.4%, and nine in ten within 7%; the line of largest area was the one that is measured strongest in 8 of 10 crystals (whose spectra we took from memory), and no efficiency was set against a measured one."}, "notes": ["Strongest means of largest area. Widths aren't calculated, and a narrow line may stand taller.", "Only a few kinds of bond are examined in naming a mode's motion, so it may also stretch others.", "Polar modes are given at their transverse frequencies, with only the Raman area that is scattered within about 15 cm⁻¹ of those. Their longitudinal and oblique waves scatter at other frequencies, and are left out of the lines, the total and the shares.", "Stability away from Γ wasn't calculated.", "The remaining notes are on the crystal's structure and ground state.", "The gap in r²SCAN is typically 20 to 30% too narrow, by our tests."], "caution": "Some of these results are doubtful; see the notes after them.", "structure": {"cell": {"a": 4.937, "c": 4.629}, "sites": [["Mo", "2b", "1/3", "2/3", 0], ["O", "6c", 0.0007, 0.3733, 0.8224]], "relaxed_in": "r²SCAN", "starting_structure": "a calculated one from the Alexandria database"}, "values": {"lines_allowed_by_symmetry": 10, "strongest_line_cm-1": 801, "strongest_line_percent_of_area": 25, "strongest_line_efficiency_1e-9_per_cm_per_sr": 3400, "total_efficiency_1e-9_per_cm_per_sr": 14000, "lines": [{"frequency_cm-1": 155, "symmetry": "E2", "area_percent_of_strongest": 19, "kinetic_energy_and_motion": "Mo 52%, O 48%"}, {"frequency_cm-1": 213, "symmetry": "E2", "area_percent_of_strongest": 6, "kinetic_energy_and_motion": "O 78%, Mo 22%"}, {"frequency_cm-1": 292, "symmetry": "A", "area_percent_of_strongest": 84, "kinetic_energy_and_motion": "O 89%"}, {"frequency_cm-1": 292, "symmetry": "E1", "area_percent_of_strongest": 60, "kinetic_energy_and_motion": "O 80%, Mo 20%"}, {"frequency_cm-1": 336, "symmetry": "A", "area_percent_of_strongest": 22, "kinetic_energy_and_motion": "O 83%, Mo 17%"}, {"frequency_cm-1": 389, "symmetry": "E2", "area_percent_of_strongest": 8, "kinetic_energy_and_motion": "O 93%"}, {"frequency_cm-1": 402, "symmetry": "E1", "area_percent_of_strongest": 19, "kinetic_energy_and_motion": "O 98%"}, {"frequency_cm-1": 714, "symmetry": "E1", "area_percent_of_strongest": 59, "kinetic_energy_and_motion": "O 88%; stretches Mo–O"}, {"frequency_cm-1": 779, "symmetry": "E2", "area_percent_of_strongest": 23, "kinetic_energy_and_motion": "O 81%, Mo 19%; stretches Mo–O"}, {"frequency_cm-1": 801, "symmetry": "A", "area_percent_of_strongest": 100, "kinetic_energy_and_motion": "O 95%; stretches Mo–O"}], "optical_modes_by_where_symmetry_allows_them": {"Raman": "4E2", "Raman and infrared": "3A + 3E1", "neither Raman nor infrared": "4B"}, "mean_electronic_permittivity": 5.64}, "measured": ["Measured on MoO3 (Pnma): electronic permittivity 5.7.", "Measured on MoO3 (Pnma): electronic permittivity 5.31.", "Measured on MoO3 (Pnma): electronic permittivity 5 (300 K, average over directions)."], "ground_state": {"method": "r²SCAN", "program": "dft", "energy_above_hull_meV_per_atom": 52, "magnetic_order": "none"}, "notes_on_the_results": {"notes": ["The line at 292 cm⁻¹ is 84% as strong as the strongest, so a small error could make them change places.", "In the vibration at 801 cm⁻¹, with the largest move of an atom taken as 0.1 Å, the first-order changes of length include +0.11 Å for Mo–O (1.76 Å long).", "With a least direct gap of only 2.95 eV in r²SCAN, the Raman strengths are rough, and in our test a gap of 1.2 eV gave ZnO the wrong strongest line. They grow fast as a gap narrows, so any error in the gap shows in them, and a laser of 2.33 eV that is near the real gap, or above it, gives other strengths, by resonance.", "The remaining notes are on the crystal's structure and ground state.", "The crystal lies 52 meV per atom above another structure of this formula, one from the Materials Project in space group P2_1/c.", "Another structure of this formula, a measured one (COD 9014987) in space group Pnma, lies 24 meV per atom below the crystal."]}, "run_times": {"this_property": ["r²SCAN DFPT Γ-point phonons, permittivity and Born charges with their ground state (8 atoms, 6×6×6 k-mesh, further k-points of its own for the field's response): 16 s on 16 vCPUs (AMD EPYC).", "r²SCAN DFPT Raman tensors and χ⁽²⁾ with their ground state (8 atoms, 5×5×5 k-mesh, further k-points of its own for the field's response): 19 s on 16 vCPUs (AMD EPYC).", "Together these used 9.3 vCPU-minutes."]}}